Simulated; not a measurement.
{"formula": "TlV3O8", "space_group": "P2_1/m", "property": "lattice thermal conductivity", "of": {"temperature_K": 600}, "method": {"name": "the phonons' Boltzmann equation with three-phonon, four-phonon and isotope scattering, and wave-like tunnelling between branches, on forces from r²SCAN", "program": "The DFT code, phono3py 4.13 and FourPhonon 1.3, with our own scripts for the force constants", "known_error": "In our tests near 300 K, some in PBEsol, crystals that were too anharmonic for this method or had imaginary modes came out at 0.3 to 4 times the measured value."}, "notes": ["An element's sites are numbered in the order in which the structure lists them.", "Wavevectors q are in the reciprocal axes of the conventional cell.", "The vibrations are calculated without spin–orbit coupling, which can shift them with such heavy atoms.", "The remaining notes are on the crystal's structure and ground state.", "The gap in r²SCAN is typically 20 to 30% too narrow, by our tests."], "caution": "Some of these results are doubtful; see the notes after them.", "values": {"conductivity_W_per_m_K": null}, "structure": {"cell": {"a": 5.016, "b": 8.409, "c": 7.85, "beta": 98.09}, "sites": [["Tl", "2e", 0.0274, 0.25, 0.4418], ["V", "2e", 0.0746, 0.25, 0.9291], ["V", "4f", 0.4442, 0.5544, 0.1838], ["O", "2e", 0.4114, 0.25, 0.7454], ["O", "2e", 0.8896, 0.25, 0.0777], ["O", "4f", 0.1207, 0.6005, 0.2262], ["O", "4f", 0.3185, 0.0879, 0.9946], ["O", "4f", 0.4232, 0.5634, 0.6688]], "relaxed_in": "r²SCAN", "starting_structure": "a measured one from the Crystallography Open Database"}, "ground_state": {"method": "r²SCAN", "program": "dft", "energy_above_hull_meV_per_atom": 0, "magnetic_order": "none"}, "notes_on_the_results": {"notes": ["The conductivity isn't settled, since at 600 K the calculated widths of its phonons are on average 8.2% of their frequencies, and we trust this perturbation theory only up to 8%. The fitted force constants give no imaginary phonon.", "The solution itself came to 0.99 W/(m K), as a mean over directions. That and the figures below may be far off, and count as no values. In our tests, crystals that were too anharmonic mostly came out at 0.4 to 0.9 times their measured conductivities, but CuI at 4 times. The force constants were fitted to the forces in 70 randomly displaced supercells, with Born charges found by perturbation theory with r²SCAN.", "By direction, the solution came to 1.30 W/(m K) along a, 1.19 along b and 0.48 along c.", "The heat capacity is 2.75 MJ/(m³ K). In displacements as large as classical thermal motion's, the cubic forces are 22% of the harmonic ones. The strongest bonds set that figure, which says little of a loosely held atom. Over all the modes, most of which carry little heat, the phonons' widths are on average 8.2% of their frequencies. Four-phonon collisions make 18% of the scattering of those that carry the heat.", "Half of the heat is carried by phonons below 136 cm⁻¹, and nine tenths below 610, in a spectrum that reaches 1052 and whose widest gap runs from 824 to 987. Half is carried by free paths of over 0.75 nm, in modes that hold 7.7% of the heat capacity. Half is carried by phonons that are faster than 1.7 km/s, and half by those that live longer than 0.50 ps. These medians follow whichever modes still carry the heat, so more scattering can raise them. Those figures are of the mean over directions. In the worst one, half of the heat is carried by modes that hold 0.45% of the heat capacity, and the carriers' velocities have a median component that way of 1.2 km/s, and their lifetimes a median of 1.2 ps. In the best, those are 2.6%, 1.7 km/s and 0.51 ps.", "By frequency, in steps of 100 cm⁻¹ from zero, the shares of the heat are 44, 15, 10, 10, 3, 6, 4 and 5%, with 2% above 800. By branch, counted from the lowest at each wavevector, the first 6 carry 15, 5, 2, 4, 2 and 1%, and the other 66 together 71%.", "These are the 8 modes with the largest shares of the heat on this mesh of 225 wavevectors, each with its number of equivalent wavevectors, its frequency, speed and lifetime, and their joint share: branch 1 at q = (0, 0, 1/5), ×2, 2 cm⁻¹, 5.4 km/s, 5.5 ps, 8.9%; branch 4 at q = (0, 0, 1/5), ×2, 28 cm⁻¹, 2.9 km/s, 5.7 ps, 2.6%; branch 4 at q = (0, 1/5, 1/5), ×4, 29 cm⁻¹, 2.2 km/s, 2.2 ps, 0.9%; branch 2 at q = (1/9, 0, −1/5), ×2, 21 cm⁻¹, 1.9 km/s, 5.1 ps, 0.9%; branch 1 at q = (0, 1/5, 1/5), ×4, 21 cm⁻¹, 1.8 km/s, 2.8 ps, 0.8%; branch 2 at q = (0, 1/5, 0), ×2, 21 cm⁻¹, 1.9 km/s, 4.4 ps, 0.8%; branch 1 at q = (1/9, 0, 0), ×2, 13 cm⁻¹, 1.9 km/s, 4.6 ps, 0.8%; branch 1 at q = (1/9, 1/5, 0), ×4, 14 cm⁻¹, 1.9 km/s, 2.5 ps, 0.7%. The modes nearest Γ also stand for the longer waves that the mesh misses, so their shares, and those of the lowest frequencies, depend on the mesh. The four-phonon rates are sampled at random, so the lifetime and share of a mode that is scattered mostly that way can be far off.", "It would be 13% higher without four-phonon scattering, the same with one isotope of each element, and 2% lower by relaxation times, which treat every collision as resisting the flow. Tunnelling between modes gives 57% of it, or 0.56 W/(m K), which is left out of the shares of the heat above. Our own correction for the longest sound waves, which phono3py's mesh samples poorly, gives 4% of the conductivity. In grains of 100 nm, whose walls scatter every phonon, it is 0.97 W/(m K), or 98% as much. That includes 0.57 W/(m K) of tunnelling, which was calculated again with the walls' scattering added to the modes' widths. Of the heat in those grains, tunnelling aside, half is carried below 148 cm⁻¹ and nine tenths below 615, and the lowest three branches carry 19%. With tunnelling, the conductivity within such a grain is 1.24 W/(m K) along a, 1.18 along b and 0.47 along c. Tunnelling isn't calculated again for the mean values without four-phonon scattering and with one isotope of each element, but is held at 0.56 W/(m K).", "By the fitted force constants, the lowest optical mode at Γ is 26 cm⁻¹, moving the atoms mostly along b, with 57% of its kinetic energy on Tl, 21% on V (14% on V2) and 21% on O; and the lowest mode of the waves that double the cell, at q = (0, 0, 1/2), is 9 cm⁻¹, moving the atoms mostly along b, with 44% of its kinetic energy on V (29% on V2 and 15% on V1), 36% on O and 20% on Tl. Under 40 cm⁻¹ the fit can be off by tens of cm⁻¹, and can hide a weak instability. A mode can be low because its atoms are heavy, so these shares needn't show which atom is held most loosely.", "At 600 K its phonons are strongly damped. Heat then also shifts their frequencies, which is left out, and can change the value by a third or more.", "In its harmonic spectrum, by frozen waves, a mode at Γ or on the zone's boundary is too soft, beside the calculation's noise, to be sure of its frequency or that it's real.", "The remaining notes are on the crystal's structure and ground state.", "Learned potentials relaxed some other structures of this formula and put them higher, and DFT didn't calculate them, so one may still be lower."]}, "run_times": {"this_property": ["Drawing of randomly displaced supercells: 3 s on 4 vCPUs (AMD EPYC).", "r²SCAN single point, 71 runs: from 16 s (72 atoms, 4 k-points) to 3.0 min (120 atoms, 4 k-points) on 4 vCPUs, summing to 64 min.", "r²SCAN single point, 3 runs: from 11 s (72 atoms, 4 k-points) to 17 s (120 atoms, 2 k-points) on 16 vCPUs (AMD EPYC), summing to 44 s.", "r²SCAN DFPT permittivity and Born charges with their ground state (24 atoms, 48 k-points, further k-points of its own for the field's response): 3 s on one H100 GPU.", "phono3py and FourPhonon, phonon Boltzmann transport with three-phonon scattering and randomly sampled four-phonon processes, after a fit of force constants to given forces (24 atoms, 225 three-phonon q-points): 5.9 min on 16 vCPUs (AMD EPYC).", "Together these used 6.0 vCPU-hours and 3 s of an H100."]}}